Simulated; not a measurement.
{"formula": "AgCl", "space_group": "Fm-3m", "property": "lattice thermal conductivity", "of": {"temperature_K": 600}, "method": {"name": "the phonons' Boltzmann equation with three-phonon, four-phonon and isotope scattering, and wave-like tunnelling between branches, on forces from r²SCAN", "program": "Our DFT code, phono3py 4.13 and FourPhonon 1.3, with our own scripts for the force constants", "known_error": "In our tests near 300 K, some in PBEsol, crystals that were too anharmonic for this method or had imaginary modes came out at 0.3 to 4 times the measured value."}, "notes": ["Wavevectors q are in the reciprocal axes of the conventional cell.", "The remaining notes are on the crystal's structure and ground state.", "r²SCAN puts Cu's and Ag's filled d levels too high, so such a compound's gap is typically 1 to 2 eV too narrow, and can close."], "caution": "Some of these results are doubtful; see the notes after them.", "structure": {"cell": {"a": 5.546}, "sites": [["Ag", "4a", 0, 0, 0], ["Cl", "4b", 0.5, 0.5, 0.5]], "relaxed_in": "r²SCAN", "starting_structure": "a measured one from the Crystallography Open Database"}, "values": {"conductivity_W_per_m_K": null}, "measured": ["The measured thermal conductivity of the lattice is 1 W/(m K), at 300 K, by the transient plane source technique (quoted by Toher et al., arXiv:1407.7789, 2014).", "Defects scatter too, so a real sample's value tends to lie below a perfect crystal's."], "ground_state": {"method": "r²SCAN", "program": "our DFT code", "energy_above_hull_meV_per_atom": 0, "magnetic_order": "none"}, "notes_on_the_results": {"notes": ["The conductivity isn't settled, since in displacements as large as thermal motion's at 600 K the cubic forces are 54.9% of the harmonic ones, and we trust force constants of the lattice at rest only up to 30%. The fitted force constants give no imaginary phonon.", "Its phonons' widths are on average 64.4% of their frequencies, counting none as over 100%, where we trust this perturbation theory only up to 8%. The solution itself came to 0.42 W/(m K), as a mean over directions. That and the figures below may be far off, and count as no values. In our tests, crystals that were too anharmonic mostly came out at 0.4 to 0.9 times their measured conductivities, but CuI at 4 times. The force constants were fitted to the forces in 72 randomly displaced supercells, with Born charges found by perturbation theory in our DFT code with r²SCAN.", "The heat capacity is 1.93 MJ/(m³ K). In displacements as large as classical thermal motion's, the cubic forces are 55% of the harmonic ones. The strongest bonds set that figure, which says little of a loosely held atom. Over all the modes, most of which carry little heat, the phonons' widths are on average 64.4% of their frequencies. Four-phonon collisions make 33% of the scattering of those that carry the heat.", "Half of the heat is carried by phonons below 45 cm⁻¹, and nine tenths below 125, in a spectrum that reaches 196. Half is carried by free paths of over 0.52 nm, in modes that hold 8.4% of the heat capacity. Half is carried by phonons that are faster than 1.7 km/s, and half by those that live longer than 0.37 ps. These medians follow whichever modes still carry the heat, so more scattering can raise them.", "By frequency, in steps of 20 cm⁻¹ from zero, the shares of the heat are 15, 29, 22, 12, 4, 7, 7 and 3%, with 2% above 160. By branch, counted from the lowest at each wavevector, they are 21, 27, 30, 10, 10 and 2%.", "These are the 8 modes with the largest shares of the heat on this mesh of 9,261 wavevectors, each with its number of equivalent wavevectors, its frequency, speed and lifetime, and their joint share: branch 3 at q = (1/21, 1/21, 1/21), ×8, 16 cm⁻¹, 3.2 km/s, 6.1 ps, 4.1%; branch 3 at q = (1/7, 1/21, 1/21), ×24, 32 cm⁻¹, 3.2 km/s, 1.1 ps, 1.7%; branch 3 at q = (2/21, 2/21, 0), ×12, 26 cm⁻¹, 3.1 km/s, 2.1 ps, 1.6%; branch 3 at q = (2/21, 0, 0), ×6, 20 cm⁻¹, 3.5 km/s, 2.5 ps, 1.4%; branch 2 at q = (1/7, 1/21, 1/21), ×24, 12 cm⁻¹, 1.6 km/s, 2.8 ps, 1.0%; branch 3 at q = (1/7, 1/7, 1/21), ×24, 40 cm⁻¹, 2.9 km/s, 0.92 ps, 1.0%; branch 1 at q = (1/21, 1/21, 1/21), ×8, 7 cm⁻¹, 1.5 km/s, 6.2 ps, 0.9%; branch 2 at q = (1/21, 1/21, 1/21), ×8, 7 cm⁻¹, 1.5 km/s, 6.2 ps, 0.9%. The modes nearest Γ also stand for the longer waves that the mesh misses, so their shares, and those of the lowest frequencies, depend on the mesh. The four-phonon rates are sampled at random, so the lifetime and share of a mode that is scattered mostly that way can be far off.", "It would be 28% higher without four-phonon scattering, the same with one isotope of each element, and the same by relaxation times. Tunnelling between modes gives 46% of it, or 0.19 W/(m K), which is left out of the shares of the heat above. Our own correction for the longest sound waves, which phono3py's mesh samples poorly, gives 2% of the conductivity. In grains of 100 nm, whose walls scatter every phonon, it is 0.42 W/(m K), or 100% as much. Of the heat in those grains, tunnelling aside, half is carried below 46 cm⁻¹ and nine tenths below 126, and the lowest three branches carry 78%. Tunnelling isn't calculated again for the mean values without four-phonon scattering, with one isotope of each element and in grains, but is held at 0.19 W/(m K).", "By the fitted force constants, the lowest optical mode at Γ is 116 cm⁻¹, with 75% of its kinetic energy on Cl and 25% on Ag; and the lowest mode of the waves that double the cell, at X, is 32 cm⁻¹, moving the atoms mostly across the wavevector, with 86% of its kinetic energy on Ag and 14% on Cl. Under 40 cm⁻¹ the fit can be off by tens of cm⁻¹, and can hide a weak instability.", "At 600 K its phonons are strongly damped. Heat then also shifts their frequencies, which is left out, and can change the value by a third or more.", "A separate calculation of its harmonic spectrum, by frozen waves, found no imaginary mode at its own wavevectors.", "The remaining notes are on the crystal's structure and ground state.", "Only estimates put some other structures of this formula higher, so one may still be lower. They rest partly on a stored DFT result in VASP's r²SCAN+rVV10, shifted by a fit to the scale of our DFT code's r²SCAN, and partly on structures that a learned potential relaxed, and DFT didn't."]}, "run_times": {"this_property": ["Drawing of randomly displaced supercells: 1 s on 4 vCPUs (Intel Xeon).", "Our DFT code, r²SCAN single point, 70 runs: from 7 s (18 atoms, 12 k-points) to 57 s (24 atoms, 15 k-points) on 4 vCPUs, summing to 20 min.", "Our DFT code, r²SCAN single point, 6 runs: from 7 s to 13 s (both of those: 28 atoms, 18 k-points) on 16 vCPUs (AMD EPYC), summing to 52 s.", "Our DFT code, r²SCAN DFPT permittivity and Born charges with their ground state (2 atoms, 6×6×6 k-mesh, further k-points of its own for the field's response): 13 s on 4 vCPUs (Intel Xeon).", "phono3py and FourPhonon, phonon Boltzmann transport with three-phonon scattering and randomly sampled four-phonon processes, after a fit of force constants to given forces (2 atoms, 9,261 three-phonon q-points): 92 s on 16 vCPUs (AMD EPYC).", "Together these used 2.0 vCPU-hours."]}}